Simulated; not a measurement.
{"title": "Pd dissolved in IrO₂", "series": ["Guests in IrO₂, between the sites", "Guests in IrO₂, on the Ir site", "Guests in IrO₂, on the O site", "Pd in conducting borides, oxides and phosphides, between the sites", "Pd in conducting borides, oxides and phosphides, on a metal's site", "Pd in conducting borides, oxides and phosphides, on a non-metal's site"], "method": "Plane-wave PAW DFT in our DFT code, in a neutral periodic cell of the ideal crystal, of fixed size, at 0 K, with no zero-point energy or spin–orbit coupling. The learned potential PET-MAD-S 1.6 proposed starting structures, and gives none of the values. r²SCAN relaxed them with quicker settings: a 2×2×2 k-mesh, a smearing of 0.2 eV, coarser grids, larger cores for a host's late metals, and plane waves that fade out around 390 eV. r²SCAN's energies are single points at those structures, on a 5×5×5 mesh (interpolated from a coarser one) with that cutoff at 570 eV and a search for lower electronic and magnetic states, and are extrapolated from a smearing of 0.1 eV to none. PBEsol, RPBE and optB86b-vdW gave single points on the coarse mesh, with spin only where r²SCAN has moments and with those structures stretched to each one's own lattice, and take r²SCAN's correction for the mesh.", "definitions": "A solution energy is that of putting one guest atom in the crystal, and is positive where that costs energy. The guest comes from face-centred cubic Pd. A removed host atom goes to a reservoir at either of two limits. Each is where the host meets that pure element (face-centred cubic Ir; O₂ gas) or, if that comes first, where the other element's vacancies cost nothing. Each method has its own limits, which are named as in r²SCAN. These are outer bounds, which ignore antisites, the host's other compounds and any that the guest would form. A relaxation volume is by how much the defect would swell the crystal at a fixed shape (which the bulk modulus also assumes), from the cell's pressure. The strain energy is roughly what that swelling would take off the solution energy, and hasn't been taken off. A route's highest saddle includes the making of any vacancy, and so is its activation energy in equilibrium, along its easiest direction. Routes and sites that aren't listed aren't compared, and may be lower.", "known_errors": "These solution energies haven't been checked against measurements. Interstitials' barriers in compounds haven't been checked against measurements. In compounds, activation energies were on average 51% off the measured ones, and 9 of 10 were too high. That misses our mark for the values. In tests, a final mesh 1.6 times as dense moved 9 solution energies by 0.03 eV on average (0.9% of their size, and 0.06 eV at most). Cells of twice the size moved 15 solution energies by 0.05 eV on average (1.4% of their size, and 0.19 eV at most). VASP in our DFT code's place moved 9 solution energies by 0.01 eV on average (0.3% of their size, and 0.03 eV at most).", "doubts": ["Some of these results are doubtful; see the notes after them."], "host": {"name": "IrO₂", "structure": "rutile", "space_group": "P4_2/mnm (136)", "r²SCAN lattice constants, Å": [4.488, 4.488, 3.161], "r²SCAN bulk modulus, GPa": 305, "supercell": "144 sites, at least 12.69 Å from their images", "formation energy, eV per atom": {"r²SCAN": -0.95, "PBEsol": -0.88, "RPBE": -0.61, "optB86b-vdW": -0.95}, "r²SCAN mean Bader charges, e": {"Ir": 1.86, "O": -0.93}, "r²SCAN chemical potentials, in eV from the pure elements'": {"Ir-rich": {"Ir": 0.0, "O": -1.43}, "O-rich": {"Ir": -2.86, "O": 0.0}}}, "sites": {"on the Ir site": {"solution energy, eV": {"against pure Ir": {"r²SCAN": 1.48, "PBEsol": 1.31, "RPBE": 1.3, "optB86b-vdW": 1.35}, "Ir-rich": {"r²SCAN": 1.48, "PBEsol": 1.31, "RPBE": 1.3, "optB86b-vdW": 1.35}, "O-rich": {"r²SCAN": -1.37, "PBEsol": -1.35, "RPBE": -0.53, "optB86b-vdW": -1.49}}, "agreement": "r²SCAN, PBEsol, RPBE and optB86b-vdW put its value against pure Ir from 1.30 to 1.48 eV, a spread of 12% of r²SCAN's value.", "in r²SCAN": {"guest's nearest atoms' distances, Å": {"O": [1.99, 1.99, 2.02, 2.03, 2.03, 2.03]}, "guest's Bader charge, e": 1.5, "guest's Bader volume, Å³": 11.3, "guest's moment, μB": 0.0, "relaxation volume, Å³": 0.3, "those distances in the perfect crystal, Å": {"O": [1.96, 1.96, 1.99, 1.99, 1.99, 1.99]}, "guest's distance from the site, Å": 0.0, "largest move of a host atom, Å": 0.03, "strain energy of the fixed cell, eV": 0.0, "atoms around the guest (x y z from it, Å)": "O -1.41 -1.41 0.00; O 1.41 1.41 0.00; O -0.87 0.87 1.60; O -0.87 0.87 -1.60; O 0.87 -0.87 1.60; O 0.87 -0.87 -1.60; Ir 0.00 0.00 -3.16; Ir 0.00 0.00 3.16; O -3.11 1.39 0.00; O 3.11 -1.39 0.00; O 1.39 -3.11 0.00; O -1.39 3.11 0.00"}}, "on the O site": {"solution energy, eV": {"against pure O": {"r²SCAN": 6.28, "PBEsol": 6.29, "RPBE": 5.51, "optB86b-vdW": 6.21}, "Ir-rich": {"r²SCAN": 4.85, "PBEsol": 4.96, "RPBE": 4.6, "optB86b-vdW": 4.79}, "O-rich": {"r²SCAN": 6.28, "PBEsol": 6.29, "RPBE": 5.51, "optB86b-vdW": 6.21}}, "agreement": "r²SCAN, PBEsol, RPBE and optB86b-vdW put its value against pure O from 5.51 to 6.29 eV, a spread of 12% of r²SCAN's value.", "in r²SCAN": {"guest's nearest atoms' distances, Å": {"Ir": [2.28, 2.39, 2.39, 2.7], "O": [2.3, 2.47, 2.48, 2.48, 2.49, 2.81]}, "guest's Bader charge, e": 0.27, "guest's Bader volume, Å³": 14.1, "guest's moment, μB": 0.0, "relaxation volume, Å³": 10.9, "those distances in the perfect crystal, Å": {"Ir": [1.96, 1.99, 1.99], "O": [2.43]}, "guest's distance from the site, Å": 1.0, "largest move of a host atom, Å": 0.26, "strain energy of the fixed cell, eV": 0.07, "atoms around the guest (x y z from it, Å)": "Ir -0.65 -2.19 0.00; O -1.96 1.20 0.00; Ir 1.74 0.34 1.61; Ir 1.74 0.34 -1.61; O 0.40 1.82 1.62; O 0.40 1.82 -1.63; O -1.50 -1.19 1.58; O -1.50 -1.19 -1.58; Ir -0.54 2.64 0.00; O 2.58 1.13 0.00; Ir -2.83 0.29 1.59; Ir -2.82 0.29 -1.59; O 0.29 -2.87 1.58; O 0.29 -2.87 -1.58; O 0.83 -0.54 3.16; O 0.83 -0.54 -3.17"}}, "added, as an interstitial": {"solution energy, eV": {"r²SCAN": 5.26, "PBEsol": 5.37, "RPBE": 5.26, "optB86b-vdW": 5.22}, "agreement": "r²SCAN, PBEsol, RPBE and optB86b-vdW put it from 5.22 to 5.37 eV, a spread of 3% of r²SCAN's value.", "in r²SCAN": {"form": "The guest lies off the sites, 1.63 Å from the nearest.", "guest's nearest atoms' distances, Å": {"O": [1.95, 1.95, 2.45, 2.45, 2.45, 2.45], "Ir": [2.43, 2.43]}, "guest's Bader charge, e": 0.73, "guest's Bader volume, Å³": 12.1, "guest's moment, μB": 0.0, "relaxation volume, Å³": 12.7, "atoms around the guest (x y z from it, Å)": "O -1.60 -1.10 0.00; O 1.60 1.10 0.00; Ir -0.05 2.43 0.00; Ir 0.05 -2.43 0.00; O -0.99 1.55 1.61; O 0.99 -1.56 -1.61; O -0.99 1.56 -1.61; O 0.99 -1.56 1.61; Ir 2.30 0.02 1.60; Ir 2.30 0.02 -1.60; Ir -2.30 -0.02 -1.60; Ir -2.30 -0.02 1.60; O 3.15 -0.83 0.00; O -3.15 0.83 0.00", "strain energy of the fixed cell, eV": 0.1}}}, "compared": {"Ir-rich": {"lowest of these sites": {"r²SCAN": "Ir site", "PBEsol": "Ir site", "RPBE": "Ir site", "optB86b-vdW": "Ir site"}, "each route's highest saddle over the guest on its lowest site, eV": {"as an interstitial": {"r²SCAN": 3.95, "PBEsol": 4.19, "RPBE": 4.12, "optB86b-vdW": 3.99}, "by Ir vacancies": {"r²SCAN": 8.38, "PBEsol": 7.36, "RPBE": 6.01, "optB86b-vdW": 7.32}}, "lowest of these routes": {"r²SCAN": "as an interstitial", "PBEsol": "as an interstitial", "RPBE": "as an interstitial", "optB86b-vdW": "as an interstitial"}}, "O-rich": {"lowest of these sites": {"r²SCAN": "Ir site", "PBEsol": "Ir site", "RPBE": "Ir site", "optB86b-vdW": "Ir site"}, "each route's highest saddle over the guest on its lowest site, eV": {"as an interstitial": {"r²SCAN": 6.81, "PBEsol": 6.84, "RPBE": 5.95, "optB86b-vdW": 6.83}, "by Ir vacancies": {"r²SCAN": 5.53, "PBEsol": 4.71, "RPBE": 4.18, "optB86b-vdW": 4.48}}, "lowest of these routes": {"r²SCAN": "by Ir vacancies", "PBEsol": "by Ir vacancies", "RPBE": "by Ir vacancies", "optB86b-vdW": "by Ir vacancies"}}}, "notes_on_the_results": {"doubts": ["The route by Ir vacancies has doubts, which its own record lists."]}, "run_times": ["r²SCAN relaxation of the perfect supercell, in our DFT code (144 atoms): 59 s on 16 vCPUs (AMD EPYC).", "r²SCAN single points at the full cutoff, on the fine mesh with a search for lower electronic states, and on the coarse mesh, in our DFT code (144 atoms): 539 s on 32 vCPUs (AMD EPYC).", "single points in PBEsol, RPBE, optB86b-vdW, in our DFT code (144 atoms): 159 s on 8 vCPUs (AMD EPYC).", "relaxations of a reference crystal or molecule in each functional, in our DFT code, 8 runs (1 to 6 atoms): 6 to 46 s each on 8 vCPUs (AMD EPYC, Intel Xeon 6975P-C).", "a search for single sites' forms with the learned potential PET-MAD-S 1.6, which only proposes structures, 2 runs (144 atoms): 145 to 258 s each on 4 vCPUs (AMD EPYC).", "r²SCAN relaxations of one site, in our DFT code, 2 runs (144 atoms): 154 to 217 s each on 8 vCPUs (AMD EPYC 9755).", "r²SCAN single points at the full cutoff, on the fine mesh with a search for lower electronic states, and on the coarse mesh, in our DFT code, 6 runs (144 to 145 atoms): 51 to 113 s each on one H100.", "single points in PBEsol, RPBE, optB86b-vdW, in our DFT code, 3 runs (144 to 145 atoms): 13 to 36 s each on one H100.", "a search for forms and paths with the learned potential PET-MAD-S 1.6, which only proposes structures (145 atoms): 2,506 s on 8 vCPUs (AMD EPYC).", "a stretch of the search for the lowest path, which is many r²SCAN relaxations and elastic bands, in our DFT code (145 atoms): 283 s on one H100."]}